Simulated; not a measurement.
{"formula": "Zr4Co2N", "space_group": "Fd-3m", "property": "orbital make-up of the electronic states", "method": {"name": "r²SCAN, with Löwdin's projections of the states", "program": "our DFT code", "known_error": "In our tests on 61 crystals, our DFT code and VASP agreed within 0.05 eV on a centre and 1 point on a share nine times in ten, but another choice of orbitals often changes a share by 10 to 60% of itself, and typically moves a centre by 0.1 eV, or by 0.3 for an early metal's d and 0.7 for a metal's p."}, "notes": ["Our DFT code projects the states on free atoms' orbitals, made orthogonal by Löwdin's method, and our own script averages over energy, so counts and shares are approximate.", "A shell's centre is the mean energy of the middle 80% of its filled states, over all its element's atoms, and its marks are the means around their 10% and 90% points. Its count includes its share of the bonds, so a formally empty shell has one too.", "What a shell has below the lowest energy that is counted, as in the 2s bands of N, O and F, is left out, so its count can be short.", "Energies are from the Fermi level, and states are counted down to −12 eV. A shell may have gaps between its marks, so its centre is a mean and needn't be a level. Weight in a distant band can pull a mark far out, and the centre too.", "Densities of states are of both spins, and are converged to about 5%, except beside narrow peaks and in dips. Those at the Fermi level are averaged over about 0.1 eV, so beside a steep edge they take in its tail.", "The rest of the states lies in shells that aren't named, such as most elements' outer s, or in no orbital, as between the atoms. Most metals' empty p shells aren't projected on, so their neighbours' counts and shares take in part of that weight.", "The remaining notes are on the crystal's structure and ground state.", "r²SCAN can give a metal moments that are too large, or that the real one lacks, and can choose the wrong order."], "values": {"filled_shells": {"Zr 4d": {"electrons_per_atom": 3.0, "centre_eV": -2.12, "lower_mark_eV": -4.7, "upper_mark_eV": -0.4}, "Co 3d": {"electrons_per_atom": 7.8, "centre_eV": -2.05, "lower_mark_eV": -3.2, "upper_mark_eV": -0.8}, "N 2p": {"electrons_per_atom": 4.1, "centre_eV": -4.72, "lower_mark_eV": -5.8, "upper_mark_eV": -3.1}}, "states_at_the_fermi_level_per_eV_per_atom": 0.52, "mean_states_per_eV_per_atom_in_ranges_from_the_fermi_level": {"−1.5 to 0 eV": 1.01, "−0.3 to 0 eV": 0.76, "0 to 0.3 eV": 0.51, "0 to 1.5 eV": 0.79}, "shares_at_the_fermi_level_percent": {"Zr 4d": 52, "Co 3d": 33, "N 2p": 1, "the rest": 14}, "states_at_the_fermi_level_per_eV_per_atom_of_its_element": {"Zr 4d": 0.48, "Co 3d": 0.6, "N 2p": 0.042}}, "structure": {"origin_choice": 2, "cell": {"a": 12.167}, "sites": [["Zr", "16c", 0, 0, 0], ["Zr", "48f", 0.4396, 0.125, 0.125], ["Co", "32e", 0.2096, 0.2096, 0.2096], ["N", "16d", 0.5, 0.5, 0.5]], "relaxed_in": "r²SCAN", "starting_structure": "a calculated one from the Materials Project"}, "ground_state": {"method": "r²SCAN", "program": "our DFT code", "energy_above_hull_meV_per_atom": 55, "magnetic_order": "antiferromagnetic"}, "notes_on_the_results": {"notes": ["Within 1.5 eV of the Fermi level the density of states, per eV and atom and averaged over about 0.1 eV, is highest (1.57) at +0.70 eV. It stays above half of that from +0.38 to +0.97 eV. Within 1.5 eV of the Fermi level it is lowest (0.26) at +1.20 eV."]}, "run_times": {"this_property": ["Our DFT code, r²SCAN single point with density of states (28 atoms, 5×5×5 k-mesh, 10×10×10 k-mesh for the density of states, spin-polarised): 3.6 min on 16 vCPUs (AMD EPYC)."]}}